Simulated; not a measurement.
{"formula": "TlPb2NpCl8", "space_group": "P2/m", "property": "electric field gradients and quadrupole couplings", "method": {"name": "r²SCAN+U (U = 1 eV on Np)", "program": "dft", "known_error": "In our tests on 74 crystals, none a known magnet or with a U, 83 quadrupole couplings lay typically 10% from the measured ones, but small ones can be far off, and in four salts with nearly degenerate d orbitals Fe's Mössbauer splittings were mostly 1.6 to 3 times too large."}, "notes": ["The gradients are for atoms at rest. Vzz is the tensor's principal value of largest size. A coupling is the size of eQVzz/h, for the isotope's tabulated quadrupole moment Q (Stone, IAEA, INDC(NDS)-0833, 2021). A site's number counts its element's sites in the structure's order.", "Spin–orbit coupling is left out, which can move the gradients at and beside Tl, Pb and Np. In our tests it moved some heavy elements' by next to nothing, and Bi's in Bi₂Se₃ by over half.", "We haven't compared a gradient at Tl and Pb with measurement, so the known error doesn't cover it.", "The gradients are those of the magnetic state, whose order, uneven filling of the orbitals or slight distortion can give a site a gradient or an asymmetry that the structure's symmetry forbids. Where it makes a site's atoms differ, the largest is given. An NQR line leaves out the hyperfine field of that order, which would split it.", "The remaining notes are on the crystal's structure and ground state.", "The ground state's moments on neptunium are the spins alone, without the orbital moments that spin–orbit coupling brings. The real moments on neptunium, and their order, may be quite different, or they may vanish.", "With spin–orbit coupling a gap in r²SCAN+U is usually too narrow, so it needn't be nearer the real one than the gap without.", "r²SCAN+U can choose the wrong magnetic order, or give one to a crystal that really has none."], "caution": "Some of these results are doubtful; see the notes after them.", "structure": {"cell": {"a": 6.694, "b": 8.946, "c": 6.712, "beta": 90.57}, "sites": [["Tl", "1a", 0, 0, 0], ["Pb", "2l", 0.5, 0.2461, 0.5], ["Np", "1b", 0, 0.5, 0], ["Cl", "2m", 0.2681, 0, 0.6218], ["Cl", "2n", 0.244, 0.5, 0.6659], ["Cl", "4o", 0.2484, 0.2805, 0.148]], "relaxed_in": "r²SCAN+U (U = 1 eV on Np)", "starting_structure": "a calculated one from the Alexandria database"}, "values": {"sites": {"Tl": {"Vzz_1e21_V_per_m2": 5.14, "asymmetry": 0.14}, "Pb": {"Vzz_1e21_V_per_m2": -9.7, "asymmetry": 0.85}, "Np": {"Vzz_1e21_V_per_m2": null}, "Cl1": {"Vzz_1e21_V_per_m2": -6.67, "asymmetry": 0.7, "Vzz_axis": "at 85° to its shortest bond (to Pb)", "isotope": "35Cl", "quadrupole_coupling_size_MHz": 13.2, "highest_NQR_line_MHz": 7.11}, "Cl2": {"Vzz_1e21_V_per_m2": -6.09, "asymmetry": 0.51, "Vzz_axis": "at 80° to its shortest bond (to Np)", "isotope": "35Cl", "quadrupole_coupling_size_MHz": 12.0, "highest_NQR_line_MHz": 6.28}, "Cl3": {"Vzz_1e21_V_per_m2": 5.86, "asymmetry": 0.67, "Vzz_axis": "at 30° to its shortest bond (to Np)", "isotope": "35Cl", "quadrupole_coupling_size_MHz": 11.6, "highest_NQR_line_MHz": 6.21}}}, "ground_state": {"method": "r²SCAN+U", "program": "dft", "energy_above_hull_meV_per_atom": 68, "magnetic_order": "ferromagnetic", "kind_of_order_is_decided_in_this_method": false}, "notes_on_the_results": {"notes": ["In 10²¹ V/m², Vzz comes out as −12.9 (asymmetry 0.91) at Np. That isn't given as a value, since the f shell may be partly filled, and this calculation can't be relied on for which of its orbitals are filled.", "By Löwdin's projections, Cl1's p orbital along the axis of Vzz holds 1.93 electrons, and the two across it 1.77 each on average; Cl2's p orbital along the axis of Vzz holds 1.90 electrons, and the two across it 1.79 each on average; Cl3's p orbital along the axis of Vzz holds 1.73 electrons, and the two across it 1.86 each on average. These counts move charge from anions to cations, so they compare only between sites with like neighbours, and to about 0.03 electron. In our tests an imbalance of under 0.2 electron followed the gradient poorly.", "Where the asymmetry is near 1, Vzz's sign and axis say little.", "The remaining notes are on the crystal's structure and ground state.", "The magnetic order is undecided, since the lowest states are too close to rank with confidence.", "The gap depends on the order: in r²SCAN+U and on the same k-points, another state, with opposed spins and no net moment, has a gap that is 0.05 eV wider.", "The electrons with a U may settle in several states, and this is the lowest that a search found in this cell."]}, "run_times": {"this_property": ["r²SCAN+U single point with electric field gradients (12 atoms, 108 k-points, spin-polarised): 2.0 min on 16 vCPUs (Intel Xeon).", "r²SCAN+U single point (12 atoms, 108 k-points, spin-polarised): 1.7 min on 16 vCPUs (Intel Xeon).", "Together these used 58 vCPU-minutes."]}}